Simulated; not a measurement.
{"material": "amorphous SiO₂/largely crystalline HfO₂ with an oxide layer of 75% Dy and 25% Ge", "family": "dipole layers between amorphous silica and largely crystalline hafnia", "design": {"dopant": "Ge", "codopant": "Dy", "share": 75}, "added_cations_1e14_per_cm2": {"Dy": 5.44, "Ge": 1.81}, "method": "Learned potentials made this structure. NEP89 quenched the two films, and PET-MAD relaxed them, and then, with every mass set to 25 u, melted the middle of the stack at 5000 K, held it at 3200 K for 4.5 ps, cooled it to 1400 K in 9 ps and then to 100 K, and relaxed it. r²SCAN in our DFT code at 500 eV (PAW, Γ point, dipole correction) then relaxed it for up to 12 steps, towards 0.12 eV/Å. Atoms tagged 0 stayed where the potentials put them, and those tagged 2 moved as one body. The undoped stacks' and crystalline oxides' values were calculated beforehand in our DFT code, with the same PAW files. A threshold shift is the vacuum step of a blank, which is the same stack with a layer of HfO₂, less this stack's. The learned potential is poor for open 4f shells, so it melted Y in place of Dy, and only the DFT relaxation tells the two apart. There Dy is trivalent, with its 4f electrons held in the core, so their levels are left out of the gap.", "check_against_measurements": "This method missed its check: for six elements, differences between mean shifts were 0.32 V off, where 0.25 was allowed and predicting no change gives 0.44. That supports a large change's direction, and not its size. The other quantities are unchecked. Measured with Dy alone, in other stacks: about −0.25 V from a 1 nm cap, of which an unknown share reached the interface (Van Elshocht et al., Journal of Vacuum Science and Technology B 27, 209, 2009). No measured shift was compared for Ge.", "limits": "There is no silicon channel, gate metal or fixed charge, and the layer was put at the interface by hand. The potentials have no explicit long-range electrostatics. PET-MAD's energies favour large dipoles more than r²SCAN's do, so it probably exaggerates differences between layers. The slab's free faces can set its gap. The melt's height is fixed by an assumed volume for each oxide, which the added thickness mostly repeats.", "note": "This is one small glass. Its step scatters from glass to glass by 0.6 to 1.2 V, depending on the layer, so only the mean of many is a prediction. A state's shares are as our DFT code divides it among the atoms, and another division would give other shares.", "caution": "Some of these results are doubtful; see the notes after them.", "zero_of_the_shifts": "The blank only adds HfO₂ to HfO₂, which should shift nothing, yet its vacuum step lies 0.26 ± 0.05 V from that of the stack with no layer, for an unknown cause. So the zero of these shifts is unsure by about that much, and those from the blank were mostly more negative than the measured ones.", "threshold_shift_of_all_cells_V": {"mean": -0.312, "standard_error": 0.073, "cells": 125, "mean_from_the_stack_with_no_layer": -0.043}, "r2SCAN": {"vacuum_step_hafnia_less_silica_eV": -0.523, "slab_gap_eV": 4.279, "highest_filled_state_shares": {"O": 0.95, "Si": 0.0, "Hf": 0.04, "Dy": 0.0, "Ge": 0.0}, "lowest_empty_state_shares": {"O": 0.57, "Si": 0.03, "Hf": 0.22, "Dy": 0.04, "Ge": 0.14}, "threshold_shift_V": -1.085, "largest_force_left_eV_per_angstrom": 0.051, "dopants": {"Dy": {"effective_coordination_number": 5.38, "oxygen_bond_angstrom": 2.267, "share_of_its_oxygens_on_Si": 0.33, "share_of_its_oxygens_on_Hf": 0.71}, "Ge": {"effective_coordination_number": 4.36, "oxygen_bond_angstrom": 1.796, "share_of_its_oxygens_on_Si": 0.0, "share_of_its_oxygens_on_Hf": 0.75}}, "Si_O_Si_bridges": 44, "oxygens_on_one_Si": 8, "O_O_bonds": 0}, "structure_from_the_learned_potentials": {"cell_angstrom": [10.5, 10.5, 29.0], "elements": "O O O Si O Si O Si O O O Si Si O Si O Si O O Si O O O Si Si O O O Si Si O Si O Si O Si O Si O Si O O Si O Si O O O O Si O O O O O O O O O O Si O Si O Si O O O O O Si O Hf Hf O Hf O O O O O O Hf O Hf Hf O Hf O Hf O O O O O Hf Hf Hf O O Hf O Hf O O O O Hf Hf O O O Hf O O O Hf O O Hf O O O Hf O O O O O O Hf O Hf O O O Hf O O Hf O O Hf O O Dy Dy Ge Dy O O Dy Dy O O Ge O O O O O Dy O O O", "tags": "111010011010001111101001000000111001010101100100101101010011110010001110222112122122121111221112111212121121212122121122212221212111212212121221111111111111111111111", "positions_angstrom": [[2.499, 5.82, 9.871], [9.481, 4.297, 19.906], [4.497, 0.404, 9.792], [3.048, 6.274, 8.441], [5.645, 6.127, 10.076], [3.704, 4.766, 5.976], [3.866, 1.414, 7.486], [4.822, 0.847, 11.304], [3.703, 3.623, 12.658], [5.513, 8.206, 5.361], [5.94, 4.934, 12.32], [8.765, 9.824, 6.294], [5.03, 0.634, 8.303], [2.208, 0.648, 5.537], [0.94, 9.234, 11.232], [5.856, 10.148, 11.81], [5.677, 7.346, 8.989], [8.113, 9.007, 12.226], [8.311, 1.63, 9.885], [8.962, 6.721, 6.485], [3.746, 6.586, 11.99], [8.94, 5.704, 7.765], [10.147, 10.12, 5.449], [2.253, 6.359, 11.37], [7.987, 1.631, 8.28], [7.657, 6.452, 5.514], [0.04, 3.918, 8.922], [5.44, 9.821, 7.412], [5.764, 9.775, 5.804], [8.961, 4.293, 8.561], [3.743, 0.732, 12.513], [6.724, 8.812, 11.427], [0.659, 1.404, 9.086], [3.611, 1.467, 5.886], [2.461, 5.691, 5.373], [5.296, 6.23, 11.659], [8.666, 0.412, 7.484], [2.176, 3.66, 12.145], [1.766, 6.825, 7.62], [0.905, 10.299, 9.099], [6.324, 6.992, 7.558], [8.181, 4.251, 9.986], [6.054, 3.33, 12.474], [6.371, 1.542, 8.353], [6.106, 6.777, 5.953], [8.628, 0.562, 13.9], [8.414, 3.063, 7.631], [5.112, 5.533, 5.55], [10.291, 9.474, 10.024], [1.471, 6.856, 6.011], [6.531, 8.502, 9.829], [2.075, 9.926, 10.213], [4.819, 0.511, 5.209], [1.542, 5.162, 12.175], [8.879, 8.308, 6.89], [7.684, 3.016, 12.271], [3.632, 4.993, 7.596], [3.628, 3.132, 5.563], [0.698, 9.885, 12.666], [2.045, 3.076, 10.617], [8.183, 9.495, 13.825], [5.969, 7.609, 12.258], [1.202, 9.896, 5.956], [1.726, 8.403, 5.476], [8.492, 2.904, 10.89], [1.096, 9.805, 7.56], [4.09, 7.516, 8.639], [7.354, 10.024, 5.477], [10.081, 2.787, 11.233], [5.506, 2.312, 11.297], [0.618, 2.78, 9.934], [10.402, 6.494, 5.743], [4.064, 9.363, 23.357], [9.321, 9.358, 23.369], [5.211, 0.61, 23.791], [2.933, 9.316, 19.611], [2.27, 5.924, 18.303], [0.285, 2.358, 21.972], [9.996, 5.632, 17.678], [5.537, 5.862, 21.972], [5.207, 4.113, 23.786], [4.102, 7.587, 19.688], [4.06, 5.859, 23.356], [8.067, 2.358, 21.786], [5.665, 0.476, 18.543], [1.402, 0.61, 22.254], [5.592, 5.662, 18.982], [9.296, 7.305, 16.462], [1.498, 0.52, 20.088], [7.817, 5.697, 19.484], [0.288, 9.36, 21.974], [8.062, 5.862, 21.785], [6.955, 9.445, 18.243], [6.869, 3.961, 20.232], [6.03, 1.934, 17.269], [1.397, 7.609, 22.25], [3.569, 2.165, 14.133], [2.67, 2.303, 19.694], [6.717, 9.549, 14.536], [2.771, 0.615, 23.729], [0.275, 0.166, 18.019], [10.464, 7.604, 23.784], [3.579, 5.622, 19.752], [5.207, 7.61, 23.787], [1.569, 2.073, 17.989], [6.873, 7.623, 20.149], [8.025, 0.61, 23.747], [5.704, 7.655, 18.236], [4.062, 2.359, 23.359], [3.995, 3.642, 18.962], [2.81, 5.856, 21.767], [10.361, 0.444, 16.128], [1.398, 4.108, 22.252], [2.816, 9.371, 21.769], [1.729, 4.221, 20.177], [5.542, 9.363, 21.977], [8.318, 2.624, 19.732], [8.72, 5.654, 15.488], [2.767, 4.111, 23.725], [9.319, 2.356, 23.369], [0.282, 5.857, 21.969], [7.631, 6.96, 17.77], [8.022, 7.61, 23.742], [6.652, 4.11, 22.268], [10.464, 4.107, 23.786], [4.439, 9.322, 17.984], [2.814, 2.358, 21.768], [9.639, 8.956, 17.992], [2.768, 7.612, 23.719], [6.819, 0.913, 20.106], [8.398, 8.94, 19.578], [9.352, 7.111, 19.863], [9.316, 5.856, 23.368], [0.714, 7.569, 16.024], [8.021, 4.109, 23.742], [8.071, 9.368, 21.786], [0.456, 5.86, 19.445], [10.468, 0.607, 23.789], [1.842, 9.359, 17.95], [6.656, 0.611, 22.271], [3.98, 0.737, 19.629], [5.541, 2.36, 21.978], [6.652, 7.611, 22.269], [1.508, 7.574, 20.186], [8.479, 2.882, 15.533], [6.829, 1.346, 15.221], [10.216, 2.005, 14.425], [9.091, 4.29, 16.513], [5.36, 4.196, 17.331], [4.779, 6.639, 16.76], [9.152, 8.552, 14.725], [2.774, 7.601, 16.766], [0.862, 9.381, 14.776], [1.969, 1.445, 15.286], [5.715, 2.82, 13.977], [1.879, 2.815, 16.43], [2.935, 8.693, 14.873], [0.35, 3.607, 16.02], [1.504, 2.725, 13.266], [7.855, 4.035, 17.877], [1.35, 7.672, 11.47], [4.62, 9.452, 13.862], [9.288, 0.913, 19.169], [4.678, 0.725, 15.015], [3.446, 3.489, 15.971]]}, "structure_after_r2SCAN": {"cell_angstrom": [10.5, 10.5, 29.0], "elements": "O O O Si O Si O Si O O O Si Si O Si O Si O O Si O O O Si Si O O O Si Si O Si O Si O Si O Si O Si O O Si O Si O O O O Si O O O O O O O O O O Si O Si O Si O O O O O Si O Hf Hf O Hf O O O O O O Hf O Hf Hf O Hf O Hf O O O O O Hf Hf Hf O O Hf O Hf O O O O Hf Hf O O O Hf O O O Hf O O Hf O O O Hf O O O O O O Hf O Hf O O O Hf O O Hf O O Hf O O Dy Dy Ge Dy O O Dy Dy O O Ge O O O O O Dy O O O", "tags": "111010011010001111101001000000111001010101100100101101010011110010001110222112122122121111221112111212121121212122121122212221212111212212121221111111111111111111111", "positions_angstrom": [[2.47, 5.81, 9.858], [9.657, 3.45, 19.554], [4.56, 0.242, 9.766], [3.048, 6.274, 8.441], [5.609, 6.005, 10.013], [3.704, 4.766, 5.976], [3.866, 1.414, 7.486], [4.984, 0.637, 11.259], [3.828, 3.415, 12.596], [5.513, 8.206, 5.361], [5.961, 4.812, 12.291], [8.765, 9.824, 6.294], [5.03, 0.634, 8.303], [2.208, 0.648, 5.537], [0.977, 9.151, 11.22], [6.146, 10.05, 11.729], [5.666, 7.271, 8.98], [8.256, 8.529, 12.087], [8.34, 1.622, 9.869], [8.962, 6.721, 6.485], [3.77, 6.448, 11.979], [8.94, 5.704, 7.765], [10.147, 10.12, 5.449], [2.264, 6.245, 11.394], [7.987, 1.631, 8.28], [7.657, 6.452, 5.514], [0.04, 3.918, 8.922], [5.44, 9.821, 7.412], [5.764, 9.775, 5.804], [8.961, 4.293, 8.561], [3.853, 0.371, 12.373], [6.846, 8.629, 11.339], [0.666, 1.362, 9.102], [3.611, 1.467, 5.886], [2.461, 5.691, 5.373], [5.304, 6.087, 11.608], [8.666, 0.412, 7.484], [2.283, 3.497, 12.116], [1.766, 6.825, 7.62], [0.914, 10.259, 9.108], [6.324, 6.992, 7.558], [8.204, 4.237, 9.998], [6.042, 3.195, 12.478], [6.371, 1.542, 8.353], [6.106, 6.777, 5.953], [8.728, -0.002, 13.742], [8.414, 3.063, 7.631], [5.112, 5.533, 5.55], [10.313, 9.412, 10.033], [1.471, 6.856, 6.011], [6.596, 8.375, 9.758], [2.1, 9.823, 10.181], [4.819, 0.511, 5.209], [1.637, 5.004, 12.205], [8.879, 8.308, 6.89], [7.684, 2.92, 12.255], [3.632, 4.993, 7.596], [3.628, 3.132, 5.563], [0.756, 9.828, 12.654], [2.09, 3.039, 10.549], [8.296, 8.942, 13.712], [5.944, 7.504, 12.14], [1.202, 9.896, 5.956], [1.726, 8.403, 5.476], [8.518, 2.884, 10.897], [1.096, 9.805, 7.56], [4.09, 7.516, 8.639], [7.354, 10.024, 5.477], [10.111, 2.752, 11.222], [5.56, 2.137, 11.292], [0.636, 2.764, 9.917], [10.402, 6.494, 5.743], [4.256, 8.513, 23.029], [9.513, 8.508, 23.041], [5.403, -0.24, 23.463], [3.136, 8.51, 19.276], [2.444, 5.106, 17.968], [0.476, 1.508, 21.645], [10.146, 4.904, 17.39], [5.728, 5.012, 21.644], [5.399, 3.263, 23.458], [4.284, 6.786, 19.35], [4.252, 5.009, 23.028], [8.259, 1.508, 21.458], [5.871, -0.333, 18.201], [1.594, -0.24, 21.927], [5.774, 4.87, 18.669], [9.48, 6.591, 16.164], [1.697, -0.323, 19.755], [8.005, 4.885, 19.155], [0.479, 8.51, 21.646], [8.254, 5.012, 21.458], [7.137, 8.638, 17.927], [7.044, 3.131, 19.9], [6.328, 1.188, 17.035], [1.588, 6.759, 21.923], [3.694, 1.792, 13.969], [2.905, 1.5, 19.387], [6.82, 9.008, 14.392], [2.962, -0.235, 23.402], [0.478, -0.626, 17.794], [10.656, 6.754, 23.456], [3.746, 4.822, 19.425], [5.398, 6.76, 23.46], [1.745, 1.283, 17.73], [7.045, 6.799, 19.831], [8.217, -0.24, 23.42], [5.884, 6.857, 17.91], [4.253, 1.509, 23.031], [4.202, 2.841, 18.663], [3.002, 5.006, 21.44], [10.614, -0.266, 15.898], [1.59, 3.258, 21.924], [3.007, 8.521, 21.441], [1.917, 3.389, 19.849], [5.734, 8.513, 21.65], [8.47, 1.803, 19.401], [8.91, 4.975, 15.155], [2.959, 3.261, 23.397], [9.51, 1.506, 23.041], [0.474, 5.007, 21.641], [7.828, 6.21, 17.477], [8.213, 6.761, 23.414], [6.844, 3.261, 21.94], [10.656, 3.257, 23.459], [4.616, 8.51, 17.623], [3.006, 1.508, 21.44], [9.846, 8.162, 17.7], [2.96, 6.762, 23.392], [6.988, 0.063, 19.786], [8.569, 8.107, 19.265], [9.538, 6.297, 19.575], [9.508, 5.006, 23.04], [0.894, 6.799, 15.667], [8.212, 3.259, 23.414], [8.262, 8.518, 21.458], [0.632, 5.039, 19.138], [10.66, -0.243, 23.461], [2.023, 8.533, 17.632], [6.848, -0.239, 21.944], [4.181, -0.088, 19.285], [5.733, 1.51, 21.65], [6.843, 6.761, 21.941], [1.713, 6.716, 19.861], [8.71, 2.229, 15.206], [6.996, 0.879, 14.926], [10.464, 1.31, 14.144], [9.263, 3.618, 16.203], [5.549, 3.481, 17.008], [4.968, 5.822, 16.442], [9.277, 7.947, 14.526], [2.955, 6.804, 16.441], [1.025, 8.708, 14.59], [2.141, 0.873, 14.993], [5.786, 2.605, 13.979], [2.0, 2.145, 16.238], [3.108, 8.116, 14.669], [0.499, 2.919, 15.819], [1.655, 2.448, 13.145], [8.002, 3.342, 17.526], [1.379, 7.586, 11.561], [4.715, 9.039, 13.707], [9.469, 0.081, 18.911], [4.833, 0.339, 14.783], [3.541, 2.901, 15.832]]}, "notes_on_the_results": {"known_limit": "Where our DFT code holds a lanthanide's 4f shell in the core, it uses pslibrary's PAW files with an added f projector. That projector was set by agreement with VASP, so a repeat in VASP isn't wholly independent. "}, "run_times": ["melt and quench of 2 cells with the learned potential PET-MAD, 64 runs (165 atoms): 2,456 to 5,057 s each on 4 vCPUs (AMD EPYC, Intel Xeon).", "r²SCAN relaxation in our DFT code, 128 runs (165 atoms): 150 to 1,393 s each on 16 vCPUs (AMD EPYC, Intel Xeon).", "HSE06 single point in our DFT code, 3 runs (165 atoms): 461 to 1,679 s each on 16 vCPUs (AMD EPYC, Intel Xeon)."]}